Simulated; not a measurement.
{"formula": "Tl2YNpCl8", "space_group": "P2/m", "property": "electric field gradients and quadrupole couplings", "method": {"name": "r²SCAN+U (U = 1 eV on Np)", "program": "dft", "known_error": "In our tests on 74 crystals, none a known magnet or with a U, 83 quadrupole couplings lay typically 10% from the measured ones, but small ones can be far off, and in four salts with nearly degenerate d orbitals Fe's Mössbauer splittings were mostly 1.6 to 3 times too large."}, "notes": ["The gradients are for atoms at rest. Vzz is the tensor's principal value of largest size. A coupling is the size of eQVzz/h, for the isotope's tabulated quadrupole moment Q (Stone, IAEA, INDC(NDS)-0833, 2021). A site's number counts its element's sites in the structure's order.", "Spin–orbit coupling is left out, which can move the gradients at and beside Tl and Np. In our tests it moved some heavy elements' by next to nothing, and Bi's in Bi₂Se₃ by over half.", "We haven't compared a gradient at Tl with measurement, so the known error doesn't cover it.", "The gradients are those of the magnetic state, whose order, uneven filling of the orbitals or slight distortion can give a site a gradient or an asymmetry that the structure's symmetry forbids. Where it makes a site's atoms differ, the largest is given. An NQR line leaves out the hyperfine field of that order, which would split it.", "The remaining notes are on the crystal's structure and ground state.", "The ground state's moments on neptunium are the spins alone, without the orbital moments that spin–orbit coupling brings. The real moments on neptunium, and their order, may be quite different, or they may vanish.", "With spin–orbit coupling a gap in r²SCAN+U is usually too narrow, so it needn't be nearer the real one than the gap without.", "r²SCAN+U can choose the wrong magnetic order, or give one to a crystal that really has none."], "caution": "The crystal's structure or ground state is in some doubt; see the notes after the results.", "values": {"sites": {"Tl": {"Vzz_1e21_V_per_m2": 8.82, "asymmetry": 0.79}, "Y": {"Vzz_1e21_V_per_m2": -7.46, "asymmetry": 0.68}, "Np": {"Vzz_1e21_V_per_m2": null}, "Cl1": {"Vzz_1e21_V_per_m2": 4.76, "asymmetry": 0.32, "Vzz_axis": "towards a neighbouring Y", "isotope": "35Cl", "quadrupole_coupling_size_MHz": 9.41, "highest_NQR_line_MHz": 4.79}, "Cl2": {"Vzz_1e21_V_per_m2": 4.0, "asymmetry": 0.57, "Vzz_axis": "towards a neighbouring Np", "isotope": "35Cl", "quadrupole_coupling_size_MHz": 7.9, "highest_NQR_line_MHz": 4.16}, "Cl3": {"Vzz_1e21_V_per_m2": -6.07, "asymmetry": 0.28, "Vzz_axis": "at 85° to its shortest bond (to Y)", "isotope": "35Cl", "quadrupole_coupling_size_MHz": 12.0, "highest_NQR_line_MHz": 6.08}}}, "structure": {"cell": {"a": 6.423, "b": 8.404, "c": 7.516, "beta": 90.63}, "sites": [["Tl", "2i", 0, 0.2431, 0], ["Y", "1g", 0.5, 0, 0.5], ["Np", "1h", 0.5, 0.5, 0.5], ["Cl", "2m", 0.2877, 0, 0.2061], ["Cl", "2n", 0.2704, 0.5, 0.1958], ["Cl", "4o", 0.2673, 0.2415, 0.6253]], "relaxed_in": "r²SCAN+U (U = 1 eV on Np)", "starting_structure": "a calculated one from the Alexandria database"}, "ground_state": {"method": "r²SCAN+U", "program": "dft", "energy_above_hull_meV_per_atom": 83, "magnetic_order": "ferromagnetic", "kind_of_order_is_decided_in_this_method": false}, "notes_on_the_results": {"notes": ["In 10²¹ V/m², Vzz comes out as +31.2 (asymmetry 0.42) at Np. That isn't given as a value, since the f shell may be partly filled, and this calculation can't be relied on for which of its orbitals are filled.", "By Löwdin's projections, Cl1's p orbital along the axis of Vzz holds 1.76 electrons, and the two across it 1.87 each on average; Cl2's p orbital along the axis of Vzz holds 1.75 electrons, and the two across it 1.85 each on average; Cl3's p orbital along the axis of Vzz holds 1.88 electrons, and the two across it 1.78 each on average. These counts move charge from anions to cations, so they compare only between sites with like neighbours, and to about 0.03 electron. In our tests an imbalance of under 0.2 electron followed the gradient poorly.", "The remaining notes are on the crystal's structure and ground state.", "The magnetic order is undecided, since the lowest states are too close to rank with confidence.", "The electrons with a U may settle in several states, and this is the lowest that a search found in this cell."]}, "run_times": {"this_property": ["r²SCAN+U single point with electric field gradients (12 atoms, 120 k-points, spin-polarised): 45 s on 16 vCPUs (Intel Xeon).", "r²SCAN+U single point (12 atoms, 120 k-points, spin-polarised): 65 s on 16 vCPUs (Intel Xeon).", "Together these used 29 vCPU-minutes."]}}